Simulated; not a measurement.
{"film": "amorphous Y₂O₃", "gas": "HBr", "bond": "Y–O", "reaction": "Y–O + HBr → Y–Br + H–O", "method": "Plane-wave PAW DFT in VASP 6.6.1, at Γ, in fixed periodic cells with one molecule and no spin. The learned potential PET-MAD, with D3(BJ), proposed paths from each bond's roomiest sides, chose the bonds that DFT repeats, and chose the optimiser's steps. r²SCAN+rVV10 converged every minimum and saddle on its own forces at 400 eV, and relaxed down both sides of each saddle. Vibrations, and the energies that an outcome or a doubt quotes, are also at those settings. The other energies are single points at those structures, at 600 eV and with harder PAW datasets for most non-metals, in r²SCAN+rVV10, r²SCAN, rev-vdW-DF2 and PBE0-D3(BJ), of which the last three may prefer other structures. The top and the products were also tried as a triplet and with opposed spins, in r²SCAN+rVV10.", "cells": "The film is modelled by 6 periodic cells, with no surface, which were chosen from 12 for a low energy and a wide gap. First the learned potential PET-MAD-S 1.6 quenched them from the melt at a median of about 600 K/ps, with springs to keep hot anions from pairing. r²SCAN, in an earlier build of our DFT code, then aged each by keeping whichever of over 100 local disturbances lowered it, and r²SCAN+rVV10 relaxed it to zero stress. This record uses 3 of them, with their atoms relaxed again in VASP.", "atoms_in_a_cell": {"O": 63, "Y": 42}, "check_against_measurements": "These reactions missed our check against the literature, which is thin, and covers only H₂O and H₂ at Si–O, Ge–O, Si–Si and Si–N. With zero-point energies, r²SCAN+rVV10's lowest energies of reaction were 0.5 to 1.6 eV under four measured enthalpies, in silica, a sodium silicate and amorphous silicon, with one sign right. That mean error of 1.1 eV, or 530% of their size, misses both our first mark of 35% and the looser 0.3 eV that replaced it. Looking afterwards, we found each measured value between our lowest and typical ones, so these quickly made cells' most strained bonds are probably weaker than those that such measurements see. Only two of three measured orders were right, as H₂ came out harder to free from silicon than from its nitride. Two barriers met their mark of 25% on average, which says little: H₂'s release from silicon was 36% too high, and SiO₂'s typical barrier for H₂O matched a value that a model only extrapolates from the growth of cracks.", "known_errors": "In 14 such reactions of small molecules, all four functionals put the top too low against CCSD(T), by 0.16 to 0.23 eV on average (12 to 18%). So their agreement doesn't bound the error, and a rate may be 10³ to 10⁴ times too high at 25 °C, though tunnelling would raise the true one. Their energies of reaction were 0.03 to 0.05 eV off (4 to 8%). At 26 bonds in films, none of them a sulphide or selenide, our second DFT code agreed in r²SCAN+rVV10 to about 0.01 eV (1 to 2%). So did a 2×2×2 mesh, but for In₂O₃ and silicon's Si–Si, where it was 0.05 to 0.08 eV higher (3 to 13%). The search can miss the molecule's lowest pose near a bond, which leaves a barrier too low. The rest is by the learned potential. In a cell twice as wide, tops moved by 0.05 eV on average (3%) and products by 0.08 eV (13%), mostly down. The choice of random bonds leaves a typical value unsure by about 0.2 eV (11% of a top, and 27% of an energy of reaction), and a lowest value depends on these cells' few most strained bonds. The search is less sure in a film with a metal. In three of six such cases, twice the effort found a top or products 0.3 to 0.4 eV lower (about half the lowest values' mean size). It moved medians by up to 0.4 eV (45% of their mean size) for H₂O, and by up to 1.9 eV (160%) for HBr in Al₂O₃, so a large molecule's typical values in a dense film mean little.", "definitions": "The molecule H–Y splits across one of the film's bonds M–X, to give M–Y and X–H. Here M is Y, X is O, and Y is the molecule's Br. At a metal, Y usually ends among several cations, of which M is only one and needn't be the nearest, so a film's different bonds can give much the same products. Energies over the free gas include the strain of making room in a cell of fixed volume, which a surface would spare, and which can outweigh the bonds' own energies in a dense film or for a large molecule. The molecule reacts alone, inside the film. A second molecule, a surface, a charge or a radical can lower the barrier greatly. Other reactions, as where H goes to an atom that isn't bonded to M, weren't searched, and may be easier or end lower. These products too may lie lower once they have moved further apart. The top is the path's highest saddle, and the barrier counts from the lowest minimum found before it, which is usually the intact molecule near the bond or bound to M. Its way through the film to that minimum isn't included, and may be the slower step. The potential also proposed other forms of the molecule and of the products near the path's two ends, and the ways between those and the path weren't followed. The energy of reaction is that of the products' lowest form found. Where the film relaxed lower once the gas was taken away, energies count from that. Rates are for one bond, by harmonic transition-state theory, with no tunnelling or back reaction. Only the molecule, M, X and X's own H vibrate, none more softly than 60 cm⁻¹. A prefactor goes with the barrier as given, and so holds the zero-point term. The rate at 1 bar is the rate once there times the chance that a molecule is there, in equilibrium with an ideal gas, and free energies have each gas at 1 bar. The film needn't last at these temperatures.", "search": "The cells have 736 such bonds. The potential searched 24 at random, and 24 more whose tops or products were their cell's lowest in a quicker look at the rest. At the random ones it found the molecule falling apart once it was put there at 20, the molecule splitting at another bond first at 2, a saddle at 1 and products that didn't last at 1. Those counts aren't DFT's.", "summary_eV": {"the lowest top over the free gas": {"note": "Of the 5 bonds studied, the molecule falls apart with no barrier once it's put there at 4 and falls apart from a start with the bond already open at 1. The lowest start from which it falls apart lies about 0.4 eV over the free gas, in r²SCAN+rVV10."}, "the barrier at the bond with the lowest top": {"note": "Of the 5 bonds studied, the molecule falls apart with no barrier once it's put there at 4 and falls apart from a start with the bond already open at 1."}, "the lowest energy of reaction": {"r²SCAN+rVV10": -1.66, "r²SCAN": -1.25, "rev-vdW-DF2": -1.32, "PBE0-D3(BJ)": -2.07, "note": "M and X stay bonded. With the gas taken from the path's start, the film relaxes to a form 0.23 eV over its first, so energies over the bare film may be too high by as much."}, "a typical top over the free gas": {"note": "Of the 3 typical bonds studied, the molecule falls apart with no barrier once it's put there at 3."}, "a typical barrier": {"note": "None is given at a metal, where it would mostly measure dragging a bound molecule from another cation to a crowded bond."}, "a typical energy of reaction": {"r²SCAN+rVV10": -0.34, "r²SCAN": 0.08, "rev-vdW-DF2": -0.1, "PBE0-D3(BJ)": -0.67, "note": "It's over 3 bonds. M and X stay bonded at 3 of them."}}, "methods_agree_on": {"the sign of the lowest energy of reaction": true, "the sign of a typical energy of reaction": false, "the order of their energies of reaction": true}, "bonds": [{"cell": 1, "atoms_M_and_X": [92, 25], "chosen_for": "being typical", "outcome": "Once put beside the bond, the molecule falls apart with no barrier. It was let go from a structure that the potential had relaxed with the molecule held together, which is no minimum, and which r²SCAN+rVV10 at 400 eV puts about 2.5 eV over the free gas. The products' lowest form is 0.29 eV under the path's own end. M and X stay bonded in the products.", "over_the_free_gas_and_the_bare_film_eV": {"products": {"r²SCAN+rVV10": -0.28, "r²SCAN": 0.11, "rev-vdW-DF2": -0.03, "PBE0-D3(BJ)": -0.78}}, "r²SCAN+rVV10": {"zero-point_energies_to_add_eV": {"products": 0.17}, "bare_film": {"M's_neighbours_Å": "O 2.21, O 2.24, O 2.26, O 2.27, O 2.35, O 2.47", "X's_neighbours_Å": "Y 2.21, Y 2.21, Y 2.27, Y 2.46", "angles_at_X_from_M_degrees": [100, 104, 123], "distances_Å": {"M–X": 2.21}, "Bader_charges": {"M": 2.21, "X": -1.45}, "gap_at_Γ_eV": {"r²SCAN+rVV10": 4.28, "PBE0-D3(BJ)": 6.05}}, "products": {"distances_Å": {"M–X": 2.4, "M–Y": 2.86, "Y–H": 4.5, "X–H": 1.0}, "Bader_charges": {"M": 2.16, "X": -1.43, "Y": -0.76, "H": 0.62}, "Y's_neighbours_Å": "Y 2.83, Y 2.86, Y 2.93, Y 3.13, Y 3.21, Y 3.41, Y 3.52", "other_bonds_changed": {"made": {"O–Y": 5, "Y–Br(Y)": 4}, "parted": {"O–Y": 6, "O(X)–Y": 1, "O–Y(M)": 1}}, "gap_at_Γ_eV": {"r²SCAN+rVV10": 4.01, "PBE0-D3(BJ)": 5.77}}, "atoms_about_M_in_the_products_Å": "Y(M) 0.00 0.00 0.00; O 1.34 0.13 1.69; O -1.05 1.60 1.10; O 1.69 0.54 -1.40; O -1.49 -1.20 -1.27; H(H) 1.70 -1.09 -1.14; O(X) 1.28 -1.90 -0.73; Br(Y) -1.49 -1.38 2.02; Y -0.29 -3.05 -1.88; Y 1.19 -1.54 3.17; Y -3.18 -2.41 -0.01; Y 3.16 -2.97 0.03; Y 3.35 0.14 -2.92; O 4.31 -1.36 -1.73; O -0.05 -3.47 3.45; O 1.43 -4.80 -0.36; O -2.99 0.05 4.10", "rates": {"25 °C": {"free_energy_of_reaction_eV": 0.35}, "400 °C": {"free_energy_of_reaction_eV": 0.97}, "900 °C": {"free_energy_of_reaction_eV": 1.77}}}}, {"cell": 1, "atoms_M_and_X": [100, 44], "chosen_for": "a low top and low products", "outcome": "Once put beside the bond, the molecule falls apart with no barrier. It was let go from a structure that the potential had relaxed with the molecule held together, which is no minimum, and which r²SCAN+rVV10 at 400 eV puts about 0.4 eV over the free gas. M and X stay bonded in the products.", "over_the_free_gas_and_the_bare_film_eV": {"products": {"r²SCAN+rVV10": -1.66, "r²SCAN": -1.25, "rev-vdW-DF2": -1.32, "PBE0-D3(BJ)": -2.07}}, "r²SCAN+rVV10": {"zero-point_energies_to_add_eV": {"products": 0.16}, "bare_film": {"M's_neighbours_Å": "O 2.13, O 2.20, O 2.28, O 2.30, O 2.39", "X's_neighbours_Å": "Y 2.24, Y 2.28, Y 2.36, Y 2.38", "angles_at_X_from_M_degrees": [92, 92, 132], "distances_Å": {"M–X": 2.28}, "Bader_charges": {"M": 2.15, "X": -1.46}, "gap_at_Γ_eV": {"r²SCAN+rVV10": 4.28, "PBE0-D3(BJ)": 6.05}}, "products": {"distances_Å": {"M–X": 2.47, "M–Y": 3.2, "Y–H": 2.72, "X–H": 1.01}, "Bader_charges": {"M": 2.17, "X": -1.43, "Y": -0.79, "H": 0.61}, "Y's_neighbours_Å": "Y 3.09, Y 3.18, Y 3.20, Y 3.32, Y 3.33", "other_bonds_changed": {"made": {"O–Y": 12, "O–Y(M)": 1, "Y–Br(Y)": 3}, "parted": {"O–Y": 15}}, "gap_at_Γ_eV": {"r²SCAN+rVV10": 4.1, "PBE0-D3(BJ)": 5.86}}, "atoms_about_M_in_the_products_Å": "Y(M) 0.00 0.00 0.00; O 1.04 -1.60 0.88; O 1.39 1.59 -0.72; O -1.92 -1.15 -0.17; O -1.28 1.52 -1.30; O 0.46 -1.32 -1.95; O(X) 0.90 1.22 1.95; H(H) 0.48 0.79 2.76; Br(Y) -2.19 0.60 2.26; Y 3.04 1.74 0.80; Y 1.69 -1.29 2.95; O 3.49 -0.18 1.88; O 0.25 -0.14 4.17; Y 0.75 3.25 3.07; O 2.34 3.79 1.60", "rates": {"25 °C": {"free_energy_of_reaction_eV": -1.06}, "400 °C": {"free_energy_of_reaction_eV": -0.48}, "900 °C": {"free_energy_of_reaction_eV": 0.28}}}, "doubts": ["Some of these results are doubtful; see the notes after them."], "notes_on_the_results": {"doubts": ["With the gas taken from the path's start, the film relaxes to a form 0.23 eV over its first, so energies over the bare film may be too high by as much."]}}, {"cell": 2, "atoms_M_and_X": [99, 25], "chosen_for": "being typical", "outcome": "Once put beside the bond, the molecule falls apart with no barrier. It was let go from a structure that the potential had relaxed with the molecule held together, which is no minimum, and which r²SCAN+rVV10 at 400 eV puts about 1.7 eV over the free gas. M and X stay bonded in the products.", "over_the_free_gas_and_the_bare_film_eV": {"products": {"r²SCAN+rVV10": 0.03, "r²SCAN": 0.45, "rev-vdW-DF2": 0.23, "PBE0-D3(BJ)": -0.24}}, "r²SCAN+rVV10": {"zero-point_energies_to_add_eV": {"products": 0.17}, "bare_film": {"M's_neighbours_Å": "O 2.20, O 2.20, O 2.29, O 2.29, O 2.33, O 2.46", "X's_neighbours_Å": "Y 2.20, Y 2.21, Y 2.24, Y 2.25", "angles_at_X_from_M_degrees": [104, 106, 134], "distances_Å": {"M–X": 2.2}, "Bader_charges": {"M": 2.21, "X": -1.44}, "gap_at_Γ_eV": {"r²SCAN+rVV10": 4.14, "PBE0-D3(BJ)": 5.94}}, "products": {"distances_Å": {"M–X": 2.29, "M–Y": 3.25, "Y–H": 2.3, "X–H": 0.98}, "Bader_charges": {"M": 2.18, "X": -1.39, "Y": -0.72, "H": 0.58}, "Y's_neighbours_Å": "Y 2.77, Y 2.94, Y 3.01, Y 3.05, Y 3.25, Y 3.43", "other_bonds_changed": {"made": {"O–Y": 3, "Y–Br(Y)": 4}, "parted": {"O–Y": 3}}, "gap_at_Γ_eV": {"r²SCAN+rVV10": 3.92, "PBE0-D3(BJ)": 5.66}}, "atoms_about_M_in_the_products_Å": "Y(M) 0.00 0.00 0.00; O 0.39 -1.09 1.80; O -1.92 -0.69 -0.72; O 1.11 1.62 1.02; O(X) 0.97 1.01 -1.80; H(H) 0.70 0.21 -2.29; O -1.66 1.78 0.28; O 1.91 -1.41 -0.76; Br(Y) -0.26 -1.85 -2.65; Y 2.08 2.72 -0.52; Y 3.17 -0.03 -2.57; Y 0.32 2.21 -3.69; Y 2.21 -3.29 -2.00; O -0.82 0.52 -4.49; O 1.50 3.77 -2.49; O 1.97 0.83 -4.29; O -2.34 -3.24 -3.95; Y -0.25 -4.10 -4.27", "rates": {"25 °C": {"free_energy_of_reaction_eV": 0.66}, "400 °C": {"free_energy_of_reaction_eV": 1.26}, "900 °C": {"free_energy_of_reaction_eV": 2.05}}}}, {"cell": 3, "atoms_M_and_X": [81, 38], "chosen_for": "a low top", "outcome": "With the bond already open, the molecule falls apart. It was let go from a structure that the potential had relaxed with the molecule held together, which is no minimum, and which r²SCAN+rVV10 at 400 eV puts about 0.8 eV over the free gas. The products' lowest form is 0.28 eV under the path's own end.", "over_the_free_gas_and_the_bare_film_eV": {"products": {"r²SCAN+rVV10": -1.37, "r²SCAN": -0.92, "rev-vdW-DF2": -1.08, "PBE0-D3(BJ)": -1.34}}, "r²SCAN+rVV10": {"zero-point_energies_to_add_eV": {"products": 0.17}, "bare_film": {"M's_neighbours_Å": "O 2.20, O 2.22, O 2.23, O 2.24, O 2.52, O 2.62", "X's_neighbours_Å": "Y 2.20, Y 2.30, Y 2.31, Y 2.37", "angles_at_X_from_M_degrees": [92, 113, 136], "distances_Å": {"M–X": 2.2}, "Bader_charges": {"M": 2.19, "X": -1.44}, "gap_at_Γ_eV": {"r²SCAN+rVV10": 4.2, "PBE0-D3(BJ)": 5.98}}, "products": {"distances_Å": {"M–X": 4.63, "M–Y": 3.0, "Y–H": 3.93, "X–H": 0.98}, "Bader_charges": {"M": 2.15, "X": -1.39, "Y": -0.75, "H": 0.58}, "Y's_neighbours_Å": "Y 2.87, Y 3.00, Y 3.07, Y 3.10", "other_bonds_changed": {"made": {"O–Y": 18, "O(X)–Y": 1, "Y–Br(Y)": 3}, "parted": {"O–Y": 12, "O(X)–Y": 1}}, "gap_at_Γ_eV": {"r²SCAN+rVV10": 4.12, "PBE0-D3(BJ)": 5.87}}, "atoms_about_M_in_the_products_Å": "Y(M) 0.00 0.00 0.00; O -2.04 -0.18 -0.52; O 1.24 -1.28 -1.23; O -0.35 1.22 1.88; O 0.78 1.71 -1.29; O 1.45 -0.97 1.68; Br(Y) -0.83 -2.81 0.64; Y -1.42 -0.42 3.21; O -0.12 -1.90 4.13; O(X) -2.72 -2.32 2.94; Y -4.69 -1.27 1.93; Y -3.23 -4.13 1.53; H(H) -3.21 -2.51 3.76; O -2.69 -0.11 4.91; Y -1.12 -3.68 5.06; O -5.35 -0.45 4.06; O -5.30 -3.16 2.93; O -3.31 -3.21 5.62; Y -4.37 -1.25 5.97; Y -4.95 -4.51 4.70", "rates": {"25 °C": {"free_energy_of_reaction_eV": -0.74}, "400 °C": {"free_energy_of_reaction_eV": -0.14}, "900 °C": {"free_energy_of_reaction_eV": 0.64}}}, "doubts": ["Some of these results are doubtful; see the notes after them."], "notes_on_the_results": {"doubts": ["With the gas taken from the path's start, the film relaxes to a form 0.62 eV over its first, so energies over the bare film may be too high by as much."]}}, {"cell": 3, "atoms_M_and_X": [82, 30], "chosen_for": "being typical", "outcome": "Once put beside the bond, the molecule falls apart with no barrier. It was let go from a structure that the potential had relaxed with the molecule held together, which is no minimum, and which r²SCAN+rVV10 at 400 eV puts about 1.6 eV over the free gas. M and X stay bonded in the products.", "over_the_free_gas_and_the_bare_film_eV": {"products": {"r²SCAN+rVV10": -0.75, "r²SCAN": -0.33, "rev-vdW-DF2": -0.52, "PBE0-D3(BJ)": -0.99}}, "r²SCAN+rVV10": {"zero-point_energies_to_add_eV": {"products": 0.17}, "bare_film": {"M's_neighbours_Å": "O 2.21, O 2.22, O 2.27, O 2.35, O 2.38, O 2.45, O 2.81", "X's_neighbours_Å": "Y 2.28, Y 2.28, Y 2.34, Y 2.45", "angles_at_X_from_M_degrees": [88, 91, 141], "distances_Å": {"M–X": 2.45}, "Bader_charges": {"M": 2.19, "X": -1.46}, "gap_at_Γ_eV": {"r²SCAN+rVV10": 4.2, "PBE0-D3(BJ)": 5.98}}, "products": {"distances_Å": {"M–X": 2.64, "M–Y": 2.95, "Y–H": 2.87, "X–H": 0.99}, "Bader_charges": {"M": 2.18, "X": -1.4, "Y": -0.76, "H": 0.58}, "Y's_neighbours_Å": "Y 2.93, Y 2.95, Y 2.97, Y 2.98, Y 2.99, Y 3.30", "other_bonds_changed": {"made": {"O–Y": 3, "Y–Br(Y)": 5}, "parted": {"O–Y": 1}}, "gap_at_Γ_eV": {"r²SCAN+rVV10": 4.08, "PBE0-D3(BJ)": 5.82}}, "atoms_about_M_in_the_products_Å": "Y(M) 0.00 0.00 0.00; O -1.07 1.60 1.02; O 1.11 -0.97 1.67; O -1.72 -1.05 1.05; O -1.01 -1.49 -1.57; O 1.81 1.53 0.28; O(X) 0.82 0.83 -2.37; Br(Y) 1.73 -2.11 -1.11; H(H) 1.43 0.18 -2.81; Y -1.18 -0.14 -3.28; Y 3.12 1.13 -1.42; Y 2.63 -2.67 1.62; Y -0.75 -3.73 -1.47; O 3.22 -0.48 -3.00; O 0.03 -1.58 -4.43; Y 0.52 2.74 -3.82; Y 2.12 -2.13 -4.06; O 4.13 -3.28 0.16; Y 3.01 -4.78 -1.16", "rates": {"25 °C": {"free_energy_of_reaction_eV": -0.12}, "400 °C": {"free_energy_of_reaction_eV": 0.5}, "900 °C": {"free_energy_of_reaction_eV": 1.3}}}}], "run_times": ["r²SCAN+rVV10 relaxation of the film alone, in VASP, 3 runs (105 atoms): 367 to 1,310 s each on 16 vCPUs (AMD EPYC, Intel Xeon).", "a search for the reaction's paths with the learned potential PET-MAD and D3(BJ), 3 runs (107 atoms): 5,418 to 6,865 s each on 8 vCPUs (AMD EPYC, Intel Xeon).", "r²SCAN+rVV10 search for the saddle and its two sides, in VASP, with the learned potential PET-MAD choosing the steps, 5 runs (107 atoms): 913 to 2,410 s each on 16 vCPUs (AMD EPYC, Intel Xeon).", "r²SCAN+rVV10 relaxation of the products, in VASP, with the learned potential PET-MAD choosing the steps, 5 runs (107 atoms): 387 to 1,029 s each on 16 vCPUs (AMD EPYC).", "r²SCAN+rVV10 relaxation of the film once the gas is taken out, in VASP, with the learned potential PET-MAD choosing the steps, 6 runs (105 atoms): 484 to 1,715 s each on 16 vCPUs (AMD EPYC, Intel Xeon).", "single points in r²SCAN+rVV10, then rev-vdW-DF2, then r²SCAN, then PBE0-D3(BJ), in VASP, 9 runs (2 to 107 atoms): 338 to 3,724 s each on 16 vCPUs (AMD EPYC, Intel Xeon).", "r²SCAN+rVV10 vibrations of the reacting atoms, by finite differences, in VASP, 10 runs (105 to 107 atoms): 1,093 to 2,926 s each on 16 vCPUs (AMD EPYC, Intel Xeon).", "r²SCAN+rVV10 single points with no spin, opposed spins and as a triplet, in VASP, 5 runs (107 atoms): 831 to 3,461 s each on 16 vCPUs (AMD EPYC, Intel Xeon).", "r²SCAN+rVV10 relaxation and vibrations of the free gas, in VASP (2 atoms): 370 s on 16 vCPUs (AMD EPYC)."]}